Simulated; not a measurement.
{"formula": "Ba2MgGe2O7", "space_group": "P-42_1m", "property": "point defect", "of": {"defect": "Ge on Mg's site"}, "method": {"name": "r²SCAN supercell at one k-point, searched from several starting structures in PBEsol, relaxed in VASP, given its energies by single points in our DFT code, corrected for its size, and set against HSE06's band edges", "program": "VASP 6.6.1 for the supercells' structures, with our DFT code for their energies, our DFT code for the band edges and the permittivity, and pydefect 0.10.1 for the correction", "known_error": "This sort of defect wasn't checked systematically, but donors' levels deeper than 0.1 eV were 0.4 eV from measured ones on average, and anion vacancies' 0.6 eV; formation energies were 0.5 eV off for Schottky and Frenkel pairs, nearly all in halides, and a like calculation of neutral oxygen vacancies was 0.8 eV off. All those tests but the oxygen vacancies' had VASP's energies for the supercells, and not our DFT code's. The cells weren't relaxed again in our DFT code, which would usually change the energies only slightly."}, "notes": ["Charges from +2 to 0 were calculated, in a supercell of 48 atoms whose images lie 10.1 Å apart. There, at one mean-value k-point, away from Γ, VASP relaxed eleven defect structures with PBEsol, and then, with r²SCAN, the best at each charge that the defect held. A relaxation stops, often at its first step in the second functional, once it is predicted to gain under 4 meV more in the first or 8 meV in the second, and that gain is counted. One that runs out of steps may have up to 50 meV left. The size correction (after Kumagai and Oba) uses a static permittivity of 7.7 to 8.9 by axis.", "The remaining notes are on the crystal's structure and ground state.", "The gap in r²SCAN is typically 20 to 30% too narrow, by our tests."], "caution": "Some of these results are doubtful; see the notes after them.", "structure": {"cell": {"a": 8.388, "c": 5.562}, "sites": [["Ba", "4e", 0.1651, 0.6651, 0.4911], ["Mg", "2a", 0, 0, 0], ["Ge", "4e", 0.3589, 0.8589, 0.0421], ["O", "2c", 0, 0.5, 0.8394], ["O", "4e", 0.3612, 0.8612, 0.7315], ["O", "8f", 0.0792, 0.1829, 0.8142]], "relaxed_in": "r²SCAN", "starting_structure": "a calculated one from the Materials Project"}, "values": {"host_band_gap_eV": 5.52, "stable_charges": [2, 0], "further_charges_may_be_stable": true, "transition_levels": [{"charges": "+2/0", "above_valence_band_eV": 3.79, "below_conduction_band_eV": 1.73}], "formation_energy_with_fermi_level_at_valence_band_top_eV": {"+2": -6.24, "+1": -1.93, "0": 1.33}, "formation_energy_with_fermi_level_in_mid_gap_eV": -0.72, "growth_for_these_energies": {"favours_the_defect": "most", "chemical_potentials_from_elements_at_0_K_eV": {"Ge": 0.0, "Mg": -3.39}, "in_equilibrium_with": ["elemental Ge", "solid BaGeO₃ from OQMD", "solid BaGe₄O₉ from the Materials Project"]}, "opposite_growth": {"chemical_potentials_from_elements_at_0_K_eV": {"Ge": -4.04, "Mg": -4.85}, "in_equilibrium_with": ["O₂ gas at 1000 K and 1 bar", "solid Ba₂GeO₄ from the Materials Project", "solid MgO from the Materials Project"], "adds_to_formation_energy_eV": 2.59}}, "ground_state": {"method": "r²SCAN", "program": "our DFT code", "energy_above_hull_meV_per_atom": 0, "magnetic_order": "none"}, "notes_on_the_results": {"notes": ["Aligned by the mean electrostatic potential, HSE06's valence-band top lies 0.80 eV below r²SCAN's, and its conduction-band bottom 0.33 eV above r²SCAN's, whose gap is 4.39 eV with the supercell's settings. Unless it is said below, a deep level stays put while those edges move, so its depth changes by that edge's shift.", "The formation energies and levels are from single points in our DFT code with r²SCAN, at the same k-point, on the structures that VASP relaxed: the perfect cell's and the defect's at charges of +2, +1 and 0. The elements' energies are our DFT code's too, as the chemical potentials are. The structures, the spins and the orbitals that decide which states count are VASP's. So are r²SCAN's own gap and band edges above.", "The level (+2/0) takes more than one electron at once (negative U), and there the charge +1 lies 0.52 eV higher.", "At a charge of +2, it has 4 O at 1.79 Å, where Mg had 4 O at 1.97 Å. At a charge of 0, it has 4 O at 1.97 to 2.12 Å, where Mg had 4 O at 1.97 Å, and lies 0.6 Å off the site, and one O atom has moved 1.3 Å off its site.", "No run was made at a negative charge, since the search stops where PBEsol shows no level of the defect's own for more electrons, so such a state isn't ruled out.", "O₂ is taken as no richer than at 1000 K and 1 bar, and all else is at 0 K. With the Fermi level less than 3.12 eV above the valence-band top its energy is below zero, so it would form until it had pushed the Fermi level back.", "Only the nearest neighbours are listed, so longer bonds may be left out. HSE06 often makes so wide a gap too narrow, by a few tenths of an eV or, in the widest, by over 2 eV, so levels may lie further from one edge or both than is given, and one just inside the true gap may be missed. The edges' error also passes into the formation energies of charged states, and of those with a shallow or localised carrier."]}, "run_times": {"this_property": ["Our DFT code, r²SCAN single point (24 atoms, 24 k-points): 16 s on 4 vCPUs (AMD EPYC).", "Our DFT code, HSE06 single point with band energies (24 atoms, 16 k-points, bands at 1 k-point): 65 s on 16 vCPUs (AMD EPYC).", "Our DFT code, r²SCAN single point with band energies (24 atoms, 54 k-points, bands at 4 k-points): 25 s on 4 vCPUs (AMD EPYC).", "Our DFT code, r²SCAN DFPT Γ-point phonons, permittivity and Born charges with their ground state (24 atoms, 24 k-points, further k-points of its own for the field's response): 76 s on 16 vCPUs (AMD EPYC).", "pydefect, finite-size charge corrections, 11 runs: 2 to 3 s each on 4 vCPUs (AMD EPYC), summing to 24 s.", "Our DFT code, r²SCAN single point, 4 runs (48 atoms, 1 k-point): from 11 s to 52 s (spin-polarised, charged cell) on 4 vCPUs (Intel Xeon), summing to 2.0 min.", "Its runs, timed or not, include those on the perfect crystal, and any on an element, but not those behind its hull of competing phases."]}}